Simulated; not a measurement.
{"formula": "K6I5Br", "space_group": "C2/m", "property": "spin–orbit splittings at the band edges", "method": {"name": "r²SCAN with spin–orbit coupling", "program": "dft", "known_error": "In our tests on 11 semiconductors with no atom heavier than tellurium, r²SCAN's split-off energies were typically 5% under the measured ones (in Carrier and Wei, arXiv:cond-mat/0403409), while its gaps are usually too narrow, and its spin splittings have had only one test against measurement (Sakano et al., arXiv:1205.3005)."}, "notes": ["The bands, and so the gap, were made self-consistent with spin–orbit coupling, with no atom moved.", "The crystal has an inversion, which with time reversal keeps every level twofold, so no band's spins are split.", "The remaining notes are on the crystal's structure and ground state.", "The gap of a halide in r²SCAN+rVV10 is typically 25 to 35% too narrow, by our tests.", "With spin–orbit coupling a gap in r²SCAN+rVV10 is usually too narrow, so it needn't be nearer the real one than the gap without."], "structure": {"cell": {"a": 8.491, "b": 14.701, "c": 8.487, "beta": 109.5}, "sites": [["K", "4i", 0.2604, 0, 0.7451], ["K", "8j", 0.2417, 0.3392, 0.7429], ["I", "2a", 0, 0, 0], ["I", "4g", 0, 0.3299, 0], ["I", "4h", 0, 0.1661, 0.5], ["Br", "2d", 0, 0.5, 0.5]], "relaxed_in": "r²SCAN+rVV10", "starting_structure": "a calculated one from the Alexandria database"}, "values": {"r²SCAN_gap_without_the_coupling_eV": 4.65, "r²SCAN_gap_with_the_coupling_eV": 4.34, "valence_top_at": "Γ", "conduction_bottom_at": "Γ", "valence_spin_splitting_meV": 0, "valence_spin_splitting_coefficient_α_eV_Å": 0, "conduction_spin_splitting_meV": 0, "conduction_spin_splitting_coefficient_α_eV_Å": 0}, "ground_state": {"method": "r²SCAN+rVV10", "program": "dft", "energy_above_hull_meV_per_atom": 4, "magnetic_order": "none"}, "notes_on_the_results": {"notes": ["Without the coupling, the valence edge at Γ has three levels within 9.3 meV. With it, the second pair of levels there lies 13 meV lower than the first, and the third 454 meV lower. The closest fit to one threefold level has a split-off energy of 448 meV. That doesn't count as a value, since without the coupling another level lies 372 meV lower, and the coupling here may be strong enough to mingle the two.", "Without the coupling, the conduction edge isn't a threefold level that lies clear of the other bands, so it gets no split-off energy."]}, "run_times": {"this_property": ["r²SCAN single point (12 atoms, 3×3×3 k-mesh): 12 s on 4 vCPUs (Intel Xeon).", "r²SCAN single point (12 atoms, 100 k-points): 11 s on 16 vCPUs (AMD EPYC).", "r²SCAN single point with band energies (12 atoms, 3×3×3 k-mesh, bands at 75 k-points): 18 s on 16 vCPUs (Intel Xeon).", "r²SCAN single point with band energies (12 atoms, 3×3×3 k-mesh, bands at 5 k-points): 13 s on 4 vCPUs (Intel Xeon).", "r²SCAN+SOC single point with band energies (12 atoms, 3×3×3 k-mesh, with a search for the band edges over many further k-points): 14 s on 16 vCPUs (AMD EPYC).", "Together these used 13 vCPU-minutes."]}}